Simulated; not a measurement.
{"material": "amorphous Al₇₈P₂₂ oxide", "nominal_atomic_percent": {"Al": 28.68, "O": 63.24, "P": 8.09}, "how_its_cells_were_made": "The learned potential PET-MAD-S 1.6 cooled 6 melts of about 99 atoms (starting temperature 3300 to 4200 K) at 73 to 93 K/ps, with its pressure corrected to DFT's, to 45% of their starting temperature, and then to 300 K in a few ps. VASP, in r²SCAN+rVV10 without spin, then relaxed each glass's atoms and volume at 0 K. Springs kept the hot anions from pairing. So fast a quench leaves more disorder than a real glass has, and the composition may really crystallise or unmix.", "cells": 6, "density": {"method": "The volume that VASP's r²SCAN+rVV10 gave after the learned potential's quench.", "known_error": "It was 4% from the measured density (root mean square) in 45 oxide glasses and dense films.", "g_per_cm3": 2.89}, "thermal_conductivity": {"method": "Calculated by the harmonic theory of Allen and Feldman, in r²SCAN+rVV10 without spin, by our plane-wave PAW DFT code. That relaxed each cell's atoms again at its volume, to 0.003 eV/Å, and found its force constants by perturbation theory, at 500 eV and Γ. They were interpolated to 4×4×4 wavevectors, with the long-ranged forces of the Born charges. A mode's diffusivity sums its couplings to the others by the heat flux, and we gave that sum's delta function a Gaussian's standard deviation of 1.5 to 1.6 meV, which is four spacings of the lower half of the modes. The modes have Bose–Einstein statistics, and the structure is frozen at every temperature. Anharmonicity, the long free paths of sound waves, any electrons' heat and a film's interfaces are left out.", "known_error": "It usually reads low, and it failed its check on films. For about 55 bulk oxide glasses at room temperature, it gave a median 0.8 of the measured value, and 0.65 to 1.1 for eight in ten. About a quarter of those were measured as diffusivities, which we multiplied by our own heat capacities. For 19 oxide and nitride films the median was 0.8 too, but that range was 0.5 to 1.6, and it predicted the changes between one laboratory's films no better than assuming none. In–Zn and In–Ga–Zn oxides read 0.45 to 0.75, and no oxide of Hf or Zr could be checked. Other temperatures are nearly unchecked, and the cold values can be much lower still, as Si₃N₄'s was at 100 K.", "numerical_tests": "In tests on three to fourteen oxide cells each, other k-points, a higher cutoff or HSE06 moved the value at 300 K by under 2%. Twice the atoms moved Al₂O₃'s by 2%, and SiO₂'s by −1 ± 8%. VASP's force constants, with our own sum, agreed within 3% in two cells.", "at_300_k_w_per_m_k": 1.12, "its_standard_error_over_the_cells": 0.02, "by_cell_at_300_k_w_per_m_k": {"1": 1.15, "2": 1.12, "3": 1.18, "4": 1.09, "5": 1.11, "6": 1.05}, "thermal_diffusivity_at_300_k_mm2_per_s": 0.506, "by_temperature_w_per_m_k": {"100 K": 0.472, "150 K": 0.709, "200 K": 0.888, "250 K": 1.02, "300 K": 1.12, "400 K": 1.24, "500 K": 1.32, "600 K": 1.36}}, "minimum_thermal_conductivity": {"method": "Cahill and Pohl's formula, for comparison, with the speeds of sound from Voigt's averages of VASP's r²SCAN+rVV10 elastic constants. For those a learned potential proposed how the ions follow a strain.", "known_error": "For about 75 oxides and nitrides, the value at 300 K was a median 1.0 times the measured one, and 0.7 to 1.6 for eight in ten. Such cells' Young's moduli average about a fifth under the measured ones, so the speeds are probably a tenth low.", "longitudinal_and_transverse_speeds_km_per_s": [7.0, 3.93], "at_300_k_w_per_m_k": 1.3, "at_high_temperature_w_per_m_k": 1.6}, "thermodynamics": {"method": "Our harmonic sums over the same r²SCAN+rVV10 modes of our DFT code, at constant volume.", "known_error": "They weren't checked against measurements. They leave out anharmonicity, expansion, the glass transition and the configurational entropy.", "heat_capacity_j_per_g_k": {"100 K": 0.239, "150 K": 0.403, "200 K": 0.546, "250 K": 0.665, "300 K": 0.762, "400 K": 0.902, "500 K": 0.991, "600 K": 1.05}, "vibrational_entropy_at_300_k_j_per_k_and_mole_of_atoms": 13.5, "zero_point_energy_mev_per_atom": 96.7}, "vibrations": {"method": "Our sums over the same harmonic r²SCAN+rVV10 modes and Allen–Feldman diffusivities of our DFT code, with the cells pooled. A participation ratio is 1 where all atoms share a mode's energy equally.", "known_error": "They weren't checked against measurements. In four cells of various glasses, VASP's wavenumbers agreed within about 5 cm⁻¹ (root mean square). So small a cell describes the lowest band poorly, and overstates a localised mode's participation ratio.", "columns": ["per cent of the modes", "their mean diffusivity in mm²/s", "per cent of the conductivity at 300 K", "their mean participation ratio at Γ", "per cent of the infrared intensity at Γ, by the Born charges of every cell"], "by_wavenumber_per_cm": {"0 to 100": [3.5, 1.032, 11.4, 0.39, 0.2], "100 to 200": [11.8, 0.679, 24.3, 0.48, 1.4], "200 to 300": [13.0, 0.581, 21.3, 0.49, 2.9], "300 to 400": [13.0, 0.509, 16.7, 0.45, 6.7], "400 to 500": [11.9, 0.419, 10.9, 0.44, 10.8], "500 to 600": [10.5, 0.352, 6.8, 0.41, 10.9], "600 to 700": [10.0, 0.302, 4.6, 0.37, 13.3], "700 to 800": [7.9, 0.232, 2.2, 0.27, 12.9], "800 to 900": [4.6, 0.185, 0.8, 0.13, 9.7], "900 to 1000": [3.6, 0.108, 0.3, 0.08, 5.7], "1000 to 1100": [4.7, 0.109, 0.3, 0.08, 11.0], "1100 to 1200": [4.2, 0.183, 0.3, 0.09, 11.5], "1200 to 1300": [1.2, 0.194, 0.1, 0.06, 2.8], "1300 to 1400": [0.1, 0.019, 0.0, 0.02, 0.2]}}, "dielectric_response": {"method": "Perturbation theory in r²SCAN+rVV10 by our DFT code, on a shifted 2×2×2 mesh, with the ions' part from the harmonic modes at Γ. One soft mode can dominate that part in a cell, so these are medians over every cell.", "known_error": "These weren't themselves checked against measurements. In 356 oxide cells both constants were a median 2% above those of a method in VASP, whose static constant erred by about 25% against measured oxides. That one was 1.6 to 1.8 times too high for five of nine films with much La or Zr, and only 0.4 to 0.6 of the four highest measured constants, those of Nb₂O₅, SrTa₂O₆, LaLuO₃ and a bismuth borate.", "electronic_dielectric_constant": 2.59, "static_dielectric_constant": 6.6, "mean_born_charges_e": {"Al": 2.77, "O": -1.7, "P": 3.53}}, "run_times": ["r²SCAN+rVV10 relaxation, perturbation theory with a field and Allen–Feldman sums in our DFT code, 6 runs (98 to 103 atoms): 326 to 421 s each on 16 vCPUs (AMD EPYC)."]}